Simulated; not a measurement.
{"formula": "Y3Pt4", "space_group": "R-3", "property": "relaxed structure and formation energy", "method": {"name": "r²SCAN", "program": "our DFT code", "known_error": "On alloys and other crystals with few anions or none in our tests, it missed measured formation enthalpies by 0.05 eV per atom and volumes by 1.5% on average. Its competing phases and elements may have used any of our builds. Put on one zero, their energies agreed within 0.13 meV per atom in nine of ten, but about one magnetic run in fifty ended in another state."}, "notes": ["A learned potential took the relaxation's first steps, and DFT finished it. No distortion of lower symmetry was looked for, except any that an order of spins or orbitals brings, so the crystal may be unstable against one.", "The values with spin–orbit coupling rest on a further run, with no atom moved. All the others leave it out. In our tests on six compounds, our DFT code and VASP differed by 0.01 eV per atom on average in the coupling's effect on the formation energy.", "The hull is built from a list of measured and predicted phases of these elements, in the same method. Most of those were relaxed by a learned potential and then loosely by DFT, which in a few left the potential's cell as it was.", "In our tests the cohesive energies of 22 transition metals missed by 0.4 eV per atom on average, and a compound carries its elements' errors in proportion.", "The states at the Fermi level are averaged over about 0.1 eV.", "A label such as Pt1 counts that element's sites, in the structure's order.", "The formation energy is relative to hcp Y (ferromagnetic in r²SCAN, unlike the real metal; the moments lower that metal by about 40 meV per Y atom) and fcc Pt.", "Our list of phases has no other structure of this formula, so none was compared."], "values": {"formation_energy_eV_per_atom": -1.296, "energy_above_hull_meV_per_atom": 0, "cohesive_energy_eV_per_atom": 6.31, "band_gap_eV": 0.0, "states_at_fermi_level_per_eV_per_atom": 0.35, "unenhanced_sommerfeld_coefficient_mJ_per_K2_per_mol_of_atoms": 0.82, "density_g_per_cm3": 12.11, "volume_Å3_per_atom": 20.5, "magnetic_order": "none", "formation_energy_with_spin_orbit_eV_per_atom": -1.244, "band_gap_with_spin_orbit_eV": 0.0, "states_at_fermi_level_with_spin_orbit_per_eV_per_atom": 0.36, "dimensions_of_bonding": 3, "is_polar": false, "nearest_neighbours_Å": {"Y–Pt": 2.84, "Pt–Pt": 2.85}, "neighbours": {"Y": "9 Pt at 2.84 to 3.30 Å and 1 Y at 3.45 Å", "Pt1": "2 Pt at 2.85 Å and 6 Y at 2.88 Å", "Pt2": "2 Pt at 2.85 Å and 6 Y at 2.94 Å", "Pt3": "7 Y at 2.84 to 3.30 Å and 3 Pt (1 at 2.88 and 2 at 2.94 Å)"}, "lowest_mixture_of_other_formulas": [{"formula": "YPt", "space_group": "Pnma", "share_of_atoms": 0.571, "formation_energy_eV_per_atom": -1.351, "structure_is_from": "the Materials Project"}, {"formula": "YPt2", "space_group": "Cmcm", "share_of_atoms": 0.429, "formation_energy_eV_per_atom": -1.216, "structure_is_from": "our own calculations"}], "energy_above_that_mixture_meV_per_atom": -3}, "structure": {"cell": {"a": 13.204, "c": 5.703}, "sites": [["Y", "18f", 0.0424, 0.2095, 0.2386], ["Pt", "3a", 0, 0, 0], ["Pt", "3b", 0, 0, 0.5], ["Pt", "18f", 0.054, 0.2741, 0.7209]], "relaxed_in": "r²SCAN", "before_relaxation": {"source": "a calculated one, made by putting other elements into a structure from the Materials Project or the Crystallography Open Database and relaxing it with the learned potential PET-OMat", "space_group": "R-3", "cell": {"a": 13.251, "c": 5.73}, "sites": [["Y", "18f", 0.0424, 0.2101, 0.237], ["Pt", "3a", 0, 0, 0], ["Pt", "3b", 0, 0, 0.5], ["Pt", "18f", 0.0537, 0.2728, 0.7195]]}}, "notes_on_the_results": {"notes": ["The YPt₂ in the mixture lies 45 meV per atom below a measured form, which is in space group Fd-3m (COD 2310882).", "The relaxed crystal is itself among the listed phases, one built by analogy with a form of Y₃Pd₄.", "No lower state came from starting with parallel spins."]}, "run_times": {"relaxation_and_ground_state": ["The learned potential PET-MAD, first guess at the structure, which DFT may not use (14 atoms): 12 s on 4 vCPUs (AMD EPYC).", "Our DFT code, r²SCAN single point, 2 runs (14 atoms): 14 s (128 k-points, light settings) and 16 s (36 k-points, spin-polarised) on 4 vCPUs (Intel Xeon).", "Our DFT code, r²SCAN single point, 3 runs (14 atoms): from 6 s (128 k-points, spin-polarised, light settings) to 13 s (320 k-points) on 16 vCPUs (AMD EPYC), summing to 26 s.", "Our DFT code, r²SCAN relaxation (14 atoms, 135 k-points, 5 steps): 12 s on 16 vCPUs (AMD EPYC).", "Our DFT code, r²SCAN single point with band energies (14 atoms, 175 k-points, bands at 154 k-points): 14 s on 16 vCPUs (AMD EPYC).", "Our DFT code, r²SCAN single point with density of states (14 atoms, 80 k-points, 640-point k-mesh for the density of states): 10 s on 16 vCPUs (AMD EPYC).", "Our DFT code, r²SCAN+SOC single point with density of states (14 atoms, 80 k-points, 640-point k-mesh for the density of states): 36 s on 16 vCPUs (Intel Xeon).", "Together these used 29 vCPU-minutes."]}}